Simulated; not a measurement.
{"formula": "Y5NbRu6", "space_group": "Immm", "property": "Mössbauer parameters", "of": {"nucleus": "99Ru"}, "method": {"name": "r²SCAN", "program": "dft", "known_error": "In our tests its isomer shifts missed 11 measured ones by 0.06 mm/s on average, of a range of 1.9."}, "notes": ["The parameters are for atoms at rest. Velocities are for the γ ray of 89.4 keV. The coupling is eQVzz, for the excited level's tabulated quadrupole moment Q of +231 mb (Stone, IAEA, INDC(NDS)-0833, 2021). A site's number counts its element's sites in the structure's order.", "The isomer shift is against Ru metal, from the density at the nucleus by a straight line that is fitted to the measured shifts of 11 sites. Four of those are complex ions, which we calculated in salts of our own choice. We haven't compared this nucleus's calculated couplings with measured ones."], "values": {"sites": {"Ru1": {"isomer_shift_mm_per_s": -0.16, "quadrupole_coupling_mm_per_s": -0.17, "Vzz_1e21_V_per_m2": -2.13, "asymmetry": 0.27, "Vzz_axis": "along a"}, "Ru2": {"isomer_shift_mm_per_s": -0.15, "quadrupole_coupling_mm_per_s": -0.03, "Vzz_1e21_V_per_m2": -0.38, "asymmetry": 0.11, "Vzz_axis": "at 31° to its shortest bond (to Nb)"}}, "mean_isomer_shift_mm_per_s": -0.15}, "structure": {"cell": {"a": 4.74, "b": 6.735, "c": 14.16}, "sites": [["Y", "2a", 0, 0, 0], ["Y", "4i", 0, 0, 0.3323], ["Y", "4j", 0.5, 0, 0.1653], ["Nb", "2d", 0.5, 0, 0.5], ["Ru", "4h", 0, 0.2283, 0.5], ["Ru", "8l", 0, 0.2629, 0.1566]], "relaxed_in": "r²SCAN", "starting_structure": "a guess, made by putting other elements into another crystal's structure, and relaxing or resizing it with learned potentials"}, "ground_state": {"method": "r²SCAN", "program": "dft", "energy_above_hull_meV_per_atom": 24, "magnetic_order": "none"}, "notes_on_the_results": {"notes": ["By Löwdin's projections, Ru1's d orbitals hold 7.47 electrons, and dxy + dx²−y² − (dxz + dyz)/2 − dz² is +0.09, with z along the axis of Vzz; Ru2's d orbitals hold 7.52 electrons, and dxy + dx²−y² − (dxz + dyz)/2 − dz² is +0.07, with z along the axis of Vzz. These counts move charge from anions to cations, so they compare only between sites with like neighbours, and to about 0.03 electron. A positive imbalance makes Vzz more positive, but uneven p orbitals, which aren't counted, often outweigh it."]}, "run_times": {"this_property": ["r²SCAN single point with electric field gradients, 2 runs (12 atoms): 10 s (432 k-points) and 17 s (960 k-points) on 16 vCPUs (AMD EPYC).", "r²SCAN single point (12 atoms, 432 k-points): 13 s on 16 vCPUs (AMD EPYC).", "Together these used 11 vCPU-minutes."]}}